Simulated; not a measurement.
{"title": "The residual resistivity of NiSi (MnP type) with Ru on sites of Ni, 3.1 for each 100 of all its sites, which is 6% of its Ni sites", "composition, at.%": {"Ni": 46.9, "Si": 50.0, "Ru": 3.1}, "the perfect crystal": "NiSi (MnP type), Pnma (62)", "series": ["The residual resistivity of NiSi (MnP type) with Ru on sites of Ni", "The residual resistivity of NiSi (MnP type) with defects, about 3 for each 100 of all the crystal's sites", "The residual resistivity of silicides with Ru on sites of the other element, about 3 for each 100 of all the crystal's sites"], "method": "The Kubo–Greenwood formula, summed by our own script on the levels and velocities of plane-wave PAW DFT in VASP 6.6.1, in r²SCAN, PBEsol and LDA, all on structures that PBEsol relaxed at 400 eV on 2×2×2 k-points. Each method has one self-consistent run on each cell, on 8 other inequivalent k-points, at 400 eV, with a Gaussian smearing of 0.1 eV and the PBE PAW datasets Si, Ni and Ru. These cells have no spin, since PBEsol, begun with parallel moments, had kept none over 0.15 μB by the end of its relaxation, though its iterations can lose weak ones. A periodic cell conducts perfectly by itself, so each one's conductivity, as a mean over directions, was summed with an added scattering rate η of 0.1 to 0.5 eV (a Lorentzian's half width), and fitted to 1/(ρ + aη) + cη. The result is the cells' mean ρ, and the extrapolation is our own. The atoms are at rest, so it leaves out phonons, as well as grain boundaries, surfaces, spin–orbit coupling and localisation beyond the cell.", "structures found by": "Three supercells of different shapes each had 96 Ni and 96 Si sites. In each, 6 random Ni atoms were replaced by Ru. Each cell was shaken and relaxed on the learned potential PET-MAD, and PBEsol then relaxed its atoms and its cell. The disorder is frozen in, and wasn't annealed. We didn't calculate whether the crystal would hold so much, or would hold it in this form, so a real film may instead have other defects, clusters or a second phase.", "our tests": "We compared about 680 of our results with about 3 defects for each 100 sites, in PBEsol, with the dilute limit by another method and program, which they needn't match exactly. In hosts with ample carriers, about 530 defects with no spin gave a median of 0.99 times that limit, with four fifths between 0.78 and 1.22 times, and all between 0.3 and 2.5. Another 70 weak scatterers, whose limit is under 5 µΩ·cm, gave 0.8 to 2.3 times, and 34 that were run with spin 0.2 to 1.9. In semimetals and other hosts with few carriers, 46 gave 0.1 to 3.3 times. That leaves out the cases that we call unresolved and ten whose guests lay in another place, and no larger amount was compared. The functionals share these errors, so their spread is no bound on them.", "lab check": "This method narrowly passed its lab check on crystals. r²SCAN (or PBEsol, for three with moments) was off by a factor of 1.32 on average, where our limit for passing is 1.35, against the measured residual resistivities of 21 crystals with 2 to 26% of vacancies or solutes. It gave 0.6 to 1.3 times the measured value, but 3.5 times for one nitride whose perfect crystal is unstable. It put in the right order all ten pairs that differ only in amount, and whose measured values differ by over 20%. None had interstitials or exchanged atoms, and none was of NiAl, TiN, Ru, Mo, Rh or Ir.", "results": {"r²SCAN": {"the residual resistivity, in µΩ·cm": 30.7, "the same from each cell alone, µΩ·cm": [30.8, 31.5, 29.8], "the same from η of 0.2 to 0.6 eV, µΩ·cm": 35.6, "the same for the perfect crystal, which should give zero, µΩ·cm": 0.9, "states at the Fermi level, per eV and atom": 0.26, "the perfect crystal's states there": 0.26}, "PBEsol": {"the residual resistivity, in µΩ·cm": 30.6, "the same from each cell alone, µΩ·cm": [29.7, 32.1, 29.9], "the same from η of 0.2 to 0.6 eV, µΩ·cm": 35.6, "the same for the perfect crystal, which should give zero, µΩ·cm": 1.0, "states at the Fermi level, per eV and atom": 0.27, "the perfect crystal's states there": 0.27}, "LDA": {"the residual resistivity, in µΩ·cm": 30.5, "the same from each cell alone, µΩ·cm": [29.5, 32.2, 29.8], "the same from η of 0.2 to 0.6 eV, µΩ·cm": 35.5, "the same for the perfect crystal, which should give zero, µΩ·cm": 0.9, "states at the Fermi level, per eV and atom": 0.27, "the perfect crystal's states there": 0.27}}, "the methods' range, as % of their mean": 1, "the resistivity over the number of defects for each 100 of all the sites, µΩ·cm": {"r²SCAN": 9.8, "PBEsol": 9.8, "LDA": 9.8}, "each element's rough share of the states at the Fermi level within the atoms' spheres, in r²SCAN, %": {"Ni": 74, "Si": 18, "Ru": 8}, "the relaxed cells, in PBEsol": {"density, g/cm³": 6.2, "the perfect crystal's density, g/cm³": 6.09, "swelling over the perfect crystal with as many sites, % by volume (unsure by 0.5 points or more)": 1.2, "the largest principal strain of any cell against the perfect crystal, at equal volumes, % (unsure by up to 2 points)": 1.9, "rms move of the atoms from their sites, Å": 0.05, "shortest and typical distance from an atom of the first element to the nearest of the second, Å": {"Ru–Ru": [2.8, 4.03], "Ru–Ni": [2.67, 2.7], "Ru–Si": [2.3, 2.32], "Ni–Ni": [2.59, 2.66], "Ni–Si": [2.2, 2.27], "Si–Si": [2.57, 2.64]}}, "the first cell": {"vectors, Å": [[-0.002, 6.544, -11.313], [-10.362, -6.543, -5.658], [-10.361, 6.544, 5.655]], "atoms, Å": [["Si", -14.61, 0.83, -5.2], ["Si", -13.88, 2.46, -2.36], ["Si", -11.29, 2.44, -0.47], ["Si", -12.02, 0.81, -3.28], ["Si", -14.6, 0.8, 0.41], ["Si", -13.86, 8.98, -8.08], ["Si", -11.31, 9.0, -6.1], ["Si", -12.02, 7.35, -8.96], ["Si", -14.61, 4.09, -10.88], ["Si", -13.89, 5.73, -8.06], ["Si", -11.31, 5.73, -6.09], ["Si", -12.03, 4.1, -8.93], ["Si", -14.58, 4.09, -5.17], ["Si", -13.87, 5.73, -2.34], ["Si", -11.28, 5.74, -0.46], ["Si", -12.01, 4.09, -3.25], ["Si", -14.6, 4.08, 0.47], ["Si", -3.48, -0.81, -2.42], ["Si", -11.31, 12.26, -6.15], ["Si", -11.99, 4.07, 2.33], ["Si", -14.56, 7.37, -5.19], ["Si", -3.52, 2.46, -8.02], ["Si", -11.3, 9.01, -0.43], ["Si", -12.01, 7.38, -3.26], ["Si", -9.44, -2.45, -5.21], ["Si", -8.73, -0.81, -2.42], ["Si", -6.12, 5.71, -11.72], ["Si", -6.87, -2.45, -3.35], ["Si", -9.45, 0.81, -10.82], ["Si", -8.7, 2.49, -7.97], ["Si", -6.11, 2.47, -6.16], ["Si", -6.85, 0.82, -8.9], ["Si", -9.46, 0.83, -5.21], ["Si", -8.7, 2.45, -2.34], ["Si", -6.12, 2.42, -0.48], ["Si", -6.84, 0.8, -3.26], ["Si", -9.41, 0.78, 0.45], ["Si", -8.71, 8.99, -8.09], ["Si", -6.09, 8.98, -6.1], ["Si", -6.85, 7.33, -8.97], ["Si", -9.48, 4.09, -10.92], ["Si", -8.75, 5.72, -8.09], ["Si", -6.07, 5.74, -6.04], ["Si", -6.79, 4.13, -8.86], ["Si", -9.47, 4.12, -5.21], ["Si", -8.71, 5.74, -2.34], ["Si", -6.12, 5.75, -0.45], ["Si", -6.81, 4.11, -3.2], ["Si", -9.42, 4.1, 0.46], ["Si", -8.71, 5.71, 3.28], ["Si", -16.48, 5.71, -11.82], ["Si", -6.83, 4.08, 2.35], ["Si", -9.45, 7.36, -5.15], ["Si", -8.7, 9.02, -2.4], ["Si", -16.47, 2.48, -6.09], ["Si", -6.84, 7.37, -3.29], ["Si", -9.43, 7.38, 0.46], ["Si", -19.06, 2.46, -2.37], ["Si", -16.48, 2.45, -0.48], ["Si", -17.2, 0.82, -3.28], ["Si", -9.44, 10.61, -5.24], ["Si", -19.13, 5.69, -8.19], ["Si", -16.38, 5.74, -6.02], ["Si", -17.17, 4.11, -8.95], ["Si", -4.24, 0.82, -5.23], ["Si", -3.54, 2.44, -2.36], ["Si", -11.3, -4.09, -6.11], ["Si", -1.65, 0.82, -3.28], ["Si", -4.23, 0.8, 0.44], ["Si", -13.89, 2.44, -13.72], ["Si", -11.33, 2.45, -11.78], ["Si", -12.03, 0.82, -14.61], ["Si", -4.24, 4.09, -10.86], ["Si", -3.5, 5.73, -8.04], ["Si", -11.32, -0.81, -11.74], ["Si", -1.66, 4.09, -8.93], ["Si", -4.23, 4.1, -5.18], ["Si", -13.89, -0.81, -8.0], ["Si", -11.31, -0.81, -6.12], ["Si", -12.04, -2.46, -8.91], ["Si", -14.62, -2.46, -5.19], ["Si", -13.89, -0.82, -2.39], ["Si", -11.31, 5.71, -11.79], ["Si", -12.02, -2.47, -3.3], ["Si", -14.58, 0.82, -10.84], ["Si", -13.9, 2.47, -8.03], ["Si", -11.33, 2.47, -6.11], ["Si", -12.04, 0.84, -8.92], ["Si", -9.42, -5.74, -5.23], ["Si", -8.7, 2.42, -13.7], ["Si", -6.12, 2.42, -11.78], ["Si", -17.21, 7.34, -8.99], ["Si", -9.46, -2.43, -10.81], ["Si", -8.72, -0.81, -8.03], ["Si", -6.11, -0.81, -6.11], ["Si", -17.19, 4.09, -3.27], ["Ni", -15.5, 0.82, -1.78], ["Ni", -12.98, 2.46, -4.57], ["Ni", -10.44, 2.47, -3.88], ["Ni", -12.9, 0.81, -1.08], ["Ni", -15.45, 7.36, -7.44], ["Ni", -12.98, 2.44, 1.04], ["Ni", -10.39, 2.43, 1.73], ["Ni", -12.9, 7.36, -6.73], ["Ni", -15.45, 4.1, -7.41], ["Ni", -13.0, 5.72, -10.27], ["Ni", -10.43, 5.71, -9.58], ["Ni", -12.93, 4.11, -6.72], ["Ni", -15.5, 4.09, -1.76], ["Ni", -12.98, 5.73, -4.56], ["Ni", -10.42, 5.74, -3.86], ["Ni", -12.9, 4.09, -1.04], ["Ni", -12.97, 5.73, 1.05], ["Ni", -10.39, 5.74, 1.76], ["Ni", -12.87, 10.62, -6.75], ["Ni", -5.13, 0.82, -7.42], ["Ni", -13.0, 9.02, -4.58], ["Ni", -10.41, 9.01, -3.89], ["Ni", -12.89, 7.37, -1.06], ["Ni", -10.33, 4.07, -13.11], ["Ni", -7.84, -0.8, -4.62], ["Ni", -5.22, -0.77, -3.95], ["Ni", -7.78, 4.13, -12.46], ["Ni", -10.33, 0.84, -7.41], ["Ni", -5.18, 2.44, -9.53], ["Ni", -7.75, 0.78, -6.72], ["Ni", -10.32, 0.81, -1.77], ["Ni", -5.19, 2.44, -3.9], ["Ni", -7.74, 0.78, -1.06], ["Ni", -10.36, 7.36, -7.42], ["Ni", -7.81, 2.45, 1.03], ["Ni", -5.23, 2.43, 1.74], ["Ni", -10.35, 4.1, -7.41], ["Ni", -7.83, 5.64, -10.27], ["Ni", -5.21, 5.74, -9.53], ["Ni", -7.74, 4.22, -6.72], ["Ni", -10.31, 4.09, -1.75], ["Ni", -7.81, 5.66, -4.51], ["Ni", -5.2, 5.74, -3.85], ["Ni", -7.72, 4.11, -1.02], ["Ni", -10.33, 10.61, -7.45], ["Ni", -7.81, 5.74, 1.07], ["Ni", -15.59, -0.81, -3.9], ["Ni", -7.73, 10.59, -6.76], ["Ni", -10.31, 7.39, -1.75], ["Ni", -7.8, 9.05, -4.57], ["Ni", -15.58, 2.46, -9.56], ["Ni", -7.73, 7.4, -1.06], ["Ni", -10.31, 7.37, 3.88], ["Ni", -18.17, 2.43, -4.55], ["Ni", -15.57, 2.46, -3.88], ["Ni", -18.09, 0.81, -1.08], ["Ni", -10.37, 10.64, -1.75], ["Ni", -18.17, 5.69, -10.34], ["Ni", -15.58, 5.73, -9.6], ["Ni", -5.14, 0.76, -1.76], ["Ni", -2.65, 2.45, -4.58], ["Ni", -10.41, -4.08, -9.53], ["Ni", -2.54, 0.81, -1.07], ["Ni", -5.1, 7.35, -7.42], ["Ni", -13.0, -4.1, -4.61], ["Ni", -10.4, -4.1, -3.91], ["Ni", -12.92, 0.83, -12.38], ["Ni", -5.1, 4.12, -7.39], ["Ni", -2.63, 5.71, -10.26], ["Ni", -10.44, -0.83, -15.27], ["Ni", -2.54, 4.09, -6.71], ["Ni", -5.12, 4.1, -1.73], ["Ni", -13.0, -0.82, -10.22], ["Ni", -10.45, -0.8, -9.51], ["Ni", -12.93, -2.46, -6.71], ["Ni", -15.5, 4.07, -13.1], ["Ni", -13.0, -0.82, -4.6], ["Ni", -10.43, -0.82, -3.91], ["Ni", -12.92, 4.09, -12.41], ["Ni", -15.51, 0.84, -7.41], ["Ni", -12.99, 2.48, -10.25], ["Ni", -10.45, 2.47, -9.54], ["Ni", -12.92, 0.83, -6.71], ["Ni", -10.38, 0.81, -13.08], ["Ni", -7.83, -4.09, -4.64], ["Ni", -15.59, 2.39, 1.69], ["Ni", -10.33, -2.46, -7.41], ["Ni", -7.8, -0.82, -10.15], ["Ni", -15.54, 5.74, -3.85], ["Ni", -7.74, -2.44, -6.71], ["Ru", -5.13, 4.09, -13.12], ["Ru", -7.81, 2.55, -10.2], ["Ru", -7.81, 2.5, -4.58], ["Ru", -7.74, 7.34, -6.72], ["Ru", -18.09, 4.19, -6.71], ["Ru", -7.74, 0.65, -12.41]]}, "run_times": ["relaxations with the learned potential PET-MAD, and not DFT, 4 runs (192 atoms): 35 to 1,575 s each on 4 vCPUs (AMD EPYC).", "PBEsol test for moments, in VASP, 4 runs (192 atoms): 892 to 1,589 s each on 32 vCPUs (AMD EPYC, Intel Xeon).", "PBEsol relaxation, in VASP, 4 runs (192 atoms): 1,299 to 2,348 s each on 32 vCPUs (AMD EPYC).", "r²SCAN single point with optical matrix elements, in VASP, 6 runs (192 atoms): 1,381 to 2,373 s each on 32 vCPUs (AMD EPYC, Intel Xeon).", "PBEsol single point with optical matrix elements, in VASP, 6 runs (192 atoms): 1,241 to 2,201 s each on 32 vCPUs (AMD EPYC).", "LDA single point with optical matrix elements, in VASP, 6 runs (192 atoms): 884 to 2,393 s each on 32 vCPUs (AMD EPYC, Intel Xeon)."]}